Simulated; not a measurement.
{"formula": "HfRh3Zn2", "space_group": "P-3m1", "property": "orbital make-up of the electronic states", "method": {"name": "r²SCAN, with Löwdin's projections of the states", "program": "our DFT code", "known_error": "In our tests on 61 crystals, our DFT code and VASP agreed within 0.05 eV on a centre and 1 point on a share nine times in ten, but another choice of orbitals often changes a share by 10 to 60% of itself, and typically moves a centre by 0.1 eV, or by 0.3 for an early metal's d and 0.7 for a metal's p."}, "notes": ["Our DFT code projects the states on free atoms' orbitals, made orthogonal by Löwdin's method, and our own script averages over energy, so counts and shares are approximate.", "A shell's centre is the mean energy of the middle 80% of its filled states, over all its element's atoms, and its marks are the means around their 10% and 90% points. Its count includes its share of the bonds, so a formally empty shell has one too.", "In our tests against measurement (in arXiv:1505.05245 and arXiv:2007.11150), r²SCAN put the d states of Zn and Cd 1.6 to 3.2 eV too high.", "Energies are from the Fermi level, and states are counted down to −12 eV, or −17 for Hf 5d and Zn 3d. A shell may have gaps between its marks, so its centre is a mean and needn't be a level. Weight in a distant band can pull a mark far out, and the centre too.", "Densities of states are of both spins, and are converged to about 5%, except beside narrow peaks and in dips. Those at the Fermi level are averaged over about 0.1 eV, so beside a steep edge they take in its tail.", "The rest of the states lies in shells that aren't named, such as most elements' outer s, or in no orbital, as between the atoms. Most metals' empty p shells aren't projected on, so their neighbours' counts and shares take in part of that weight.", "These states are calculated without spin–orbit coupling, which would split Hf 5d."], "values": {"filled_shells": {"Hf 5d": {"electrons_per_atom": 2.9, "centre_eV": -3.32, "lower_mark_eV": -5.9, "upper_mark_eV": -1.3}, "Rh 4d": {"electrons_per_atom": 8.6, "centre_eV": -2.52, "lower_mark_eV": -4.7, "upper_mark_eV": -1.0}, "Zn 3d": {"electrons_per_atom": 10.0, "centre_eV": -7.0, "lower_mark_eV": -7.2, "upper_mark_eV": -6.3}}, "states_at_the_fermi_level_per_eV_per_atom": 0.28, "mean_states_per_eV_per_atom_in_ranges_from_the_fermi_level": {"−1.5 to 0 eV": 0.79, "−0.3 to 0 eV": 0.39, "0 to 0.3 eV": 0.19, "0 to 1.5 eV": 0.35}, "shares_at_the_fermi_level_percent": {"Rh 4d": 56, "Hf 5d": 14, "Zn 3d": 1, "the rest": 29}, "states_at_the_fermi_level_per_eV_per_atom_of_its_element": {"Hf 5d": 0.22, "Rh 4d": 0.31, "Zn 3d": 0.008}}, "structure": {"cell": {"a": 4.357, "c": 5.284}, "sites": [["Hf", "1a", 0, 0, 0], ["Rh", "1b", 0, 0, 0.5], ["Rh", "2d", "1/3", "2/3", 0.1804], ["Zn", "2d", "1/3", "2/3", 0.6691]], "relaxed_in": "r²SCAN", "starting_structure": "a calculated one from the Alexandria database"}, "ground_state": {"method": "r²SCAN", "program": "our DFT code", "energy_above_hull_meV_per_atom": 4, "magnetic_order": "none"}, "notes_on_the_results": {"notes": ["Within 1.5 eV of the Fermi level the density of states, per eV and atom and averaged over about 0.1 eV, is highest (1.50) at −1.30 eV. Within 1.5 eV of the Fermi level it is lowest (0.14) at +0.45 eV."]}, "run_times": {"this_property": ["Our DFT code, r²SCAN single point with density of states (6 atoms, 700 k-points, 3,757-point k-mesh for the density of states): 12 s on 16 vCPUs (AMD EPYC)."]}}